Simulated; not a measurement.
{"material": "amorphous Hf₆₁La₂₉Al₁₀ oxide", "family": "amorphous high-κ oxides", "design": {"base": "Hf", "second": "Al", "second_percent": 10, "third": "La", "third_percent": 29, "fourth": null, "fourth_percent": 0, "nitrogen": 0}, "nominal_atomic_percent": {"Al": 3.57, "Hf": 21.75, "La": 10.34, "O": 64.35}, "method": "One cell of this glass, which learned potentials quenched from the melt and DFT then relaxed. One cell's values scatter about the glass's. Springs kept the hot anions from pairing. So fast a quench leaves more disorder than a real glass has, and the composition may really crystallise or unmix. VASP then calculated the cells in r²SCAN+rVV10 at one k-point, without spin. A cell counts as relaxed if no force is over 0.15 eV/Å. A learned potential proposes how the ions follow a strain or a field, and directions in which it slides are pinned. That can leave one cell's modulus a fifth too high. The moduli are Voigt's averages, an upper bound. Neighbours are counted within 1.32 times the cation's usual distance to its three nearest anions, and their means are over the cations. The mean bond length averages each kind of bond's median. The formation energy is from the elements' crystals and molecules, whose runs had their own cutoff and k-meshes, with no correction. The electrons' responses are plain r²SCAN's. The spectrum is of independent electrons on a finer mesh, with the empty bands raised by HSE06's shift. Tauc's line is fitted where α is 30,000 to 200,000 per cm, and no gap is given where it ends well below the cells' lowest transitions. The index is at 633 nm, from ε∞ in a finite field, with that spectrum's dispersion.", "check_against_measurements": {"summary": "Against measurements on dense films and bulk glasses of oxides and oxynitrides, this method's mean error, and its root-mean-square error in a change, were: density 1% low and 5% (45 cases); Young's modulus 18% low and 21% (29 cases); index 1% high and 3% (34 cases); dielectric constant κ 3% low and 37% (76 cases); Tauc gap 13% low and 23% (31 cases, and 1 with no value). Over amorphous materials of all sorts, they were 1% high and 2% for 50 bond lengths, and 1% high and 13% for 53 coordination numbers. No formation energy or thermal conductivity was compared.", "properties": {"density": {"bar": "met", "least_change_taken_as_resolved": "12%"}, "Young's modulus": {"bar": "missed, with an error in a change of 21% (23% among films), against a bar of 11% and 64% for predicting no change", "least_change_taken_as_resolved": "26%"}, "refractive index": {"bar": "missed, with an error in a change of 4.1% among films, against a bar of 3.5% and 19% for predicting no change", "least_change_taken_as_resolved": "7%"}, "dielectric constant κ": {"bar": "missed, with an error in a change of 37% (45% among films), against a bar of 15% and 90% for predicting no change", "least_change_taken_as_resolved": "57%"}, "Tauc gap": {"bar": "missed, with an error in a change of 23%, against a bar of 9% and 39% for predicting no change", "least_change_taken_as_resolved": "26%"}, "mean bond length": {"bar": "missed, with an error in a change of 2.7% among films, against a bar of 2% and 22% for predicting no change", "least_change_taken_as_resolved": "4%"}, "mean coordination number": {"bar": "missed, with an error in a change of 13% (15% among films), against a bar of 10% and 69% for predicting no change", "least_change_taken_as_resolved": "17%"}}}, "atoms_in_the_cell": {"Al": 4, "Hf": 22, "La": 10, "O": 65}, "density_g_per_cm3": 7.939, "youngs_modulus_gpa": 123.021, "mean_coordination": 6.5, "mean_bond_length_angstrom": 2.205, "formation_energy_ev_per_atom": -3.705, "static_dielectric_constant": 22.357, "refractive_index": 2.041, "tauc_gap_ev": 5.336, "bulk_modulus_gpa": 119.278, "shear_modulus_gpa": 46.314, "electronic_dielectric_constant": 4.051, "hse06_gap_between_levels_at_gamma_ev": 5.079, "failures": [], "structure_from_the_learned_potential": {"cubic_cell_side_angstrom": 11.09, "positions_angstrom": {"Al": [[4.19, 8.639, 5.559], [0.568, 8.168, 1.414], [1.221, 4.408, 9.309], [2.754, 2.2, 7.16]], "Hf": [[7.08, 8.566, 4.219], [9.432, 6.516, 3.681], [8.482, 10.954, 8.908], [7.71, 6.519, 6.48], [2.803, 9.926, 7.903], [10.025, 8.969, 6.825], [3.124, 9.707, 2.868], [1.217, 10.75, 5.434], [7.23, 4.804, 0.943], [1.47, 6.32, 3.758], [0.473, 0.595, 2.229], [5.615, 8.585, 8.076], [3.879, 5.633, 6.314], [0.01, 5.78, 6.582], [0.624, 3.231, 4.976], [6.07, 8.46, 0.426], [8.618, 10.066, 1.604], [3.916, 3.339, 9.603], [9.153, 0.486, 5.003], [5.937, 0.135, 3.23], [3.773, 10.755, 11.047], [6.291, 5.538, 8.925]], "La": [[6.094, 0.93, 6.801], [6.669, 1.616, 0.03], [4.732, 6.099, 2.912], [9.244, 3.196, 8.722], [0.257, 10.835, 10.204], [9.544, 7.217, 9.931], [3.57, 2.736, 3.318], [7.046, 3.866, 4.446], [10.62, 3.819, 1.359], [2.912, 6.941, 9.778]], "O": [[1.177, 5.874, 8.306], [0.874, 7.84, 10.803], [7.83, 4.791, 7.798], [1.832, 5.293, 5.632], [6.71, 9.378, 2.271], [2.022, 10.565, 1.141], [8.819, 8.345, 3.056], [4.254, 0.35, 2.152], [9.057, 5.409, 5.416], [7.029, 6.484, 4.237], [6.671, 10.203, 8.326], [7.832, 5.713, 10.34], [7.396, 1.635, 8.774], [10.559, 9.925, 5.08], [4.92, 9.361, 3.967], [4.131, 5.119, 8.419], [8.555, 8.178, 5.615], [2.674, 5.031, 2.786], [8.418, 3.25, 0.365], [2.492, 2.73, 5.484], [5.756, 4.047, 10.315], [10.781, 4.388, 10.133], [5.408, 1.679, 4.424], [11.004, 1.383, 5.312], [3.645, 7.012, 4.784], [8.094, 8.573, 0.188], [10.962, 6.699, 2.207], [6.211, 6.605, 1.29], [4.657, 4.466, 4.813], [7.344, 0.785, 2.076], [3.955, 9.243, 9.442], [0.935, 2.5, 2.989], [1.909, 8.079, 2.629], [11.06, 4.801, 3.83], [7.308, 10.586, 4.677], [7.305, 7.416, 8.281], [8.89, 10.705, 6.849], [1.947, 0.186, 3.613], [5.983, 8.224, 6.033], [0.939, 9.42, 7.265], [2.545, 4.602, 10.509], [5.392, 7.259, 9.826], [2.016, 3.044, 8.513], [4.399, 2.323, 7.793], [5.789, 10.46, 10.975], [8.061, 2.087, 5.506], [2.624, 9.377, 5.032], [8.609, 5.042, 2.438], [2.269, 0.557, 6.915], [4.193, 1.692, 10.758], [11.084, 7.158, 5.023], [9.814, 7.002, 7.545], [10.683, 9.685, 1.368], [4.12, 8.821, 1.176], [2.397, 0.006, 9.499], [0.11, 1.61, 0.607], [9.768, 9.32, 8.889], [8.68, 0.032, 10.933], [5.839, 5.756, 6.777], [5.866, 3.949, 2.281], [10.116, 1.083, 8.805], [4.51, 10.11, 6.828], [3.648, 7.745, 7.312], [9.703, 0.366, 2.989], [10.83, 3.813, 6.739]]}}, "structure_relaxed_by_dft": {"cubic_cell_side_angstrom": 11.057, "positions_angstrom": {"Al": [[4.174, 8.612, 5.549], [0.562, 8.156, 1.417], [1.218, 4.411, 9.277], [2.756, 2.205, 7.13]], "Hf": [[7.053, 8.538, 4.207], [9.39, 6.491, 3.671], [8.471, 10.888, 8.877], [7.679, 6.493, 6.467], [2.794, 9.911, 7.871], [10.01, 8.92, 6.779], [3.118, 9.685, 2.869], [1.21, 10.74, 5.417], [7.19, 4.775, 0.954], [1.459, 6.325, 3.751], [0.471, 0.597, 2.222], [5.591, 8.557, 8.064], [3.849, 5.615, 6.305], [11.057, 5.752, 6.552], [0.633, 3.237, 4.945], [6.068, 8.431, 0.437], [8.599, 10.047, 1.61], [3.896, 3.328, 9.587], [9.134, 0.483, 4.993], [5.921, 0.132, 3.232], [3.762, 10.726, 11.017], [6.268, 5.516, 8.909]], "La": [[6.102, 0.916, 6.784], [6.667, 1.612, 0.009], [4.704, 6.104, 2.91], [9.236, 3.163, 8.654], [0.265, 10.773, 10.179], [9.529, 7.155, 9.897], [3.572, 2.742, 3.28], [6.971, 3.845, 4.473], [10.578, 3.818, 1.337], [2.889, 6.937, 9.751]], "O": [[1.191, 5.873, 8.269], [0.865, 7.855, 10.766], [7.824, 4.786, 7.79], [1.82, 5.259, 5.606], [6.688, 9.354, 2.264], [2.017, 10.528, 1.138], [8.791, 8.33, 3.043], [4.245, 0.35, 2.145], [9.04, 5.391, 5.41], [7.011, 6.46, 4.22], [6.661, 10.16, 8.285], [7.796, 5.696, 10.326], [7.388, 1.613, 8.732], [10.531, 9.899, 5.042], [4.914, 9.324, 3.959], [4.12, 5.113, 8.406], [8.528, 8.144, 5.588], [2.639, 5.027, 2.77], [8.397, 3.235, 0.361], [2.498, 2.728, 5.458], [5.735, 4.023, 10.301], [10.733, 4.431, 10.085], [5.405, 1.686, 4.42], [10.975, 1.386, 5.302], [3.603, 7.001, 4.775], [8.09, 8.536, 0.196], [10.917, 6.69, 2.188], [6.198, 6.577, 1.304], [4.625, 4.47, 4.782], [7.32, 0.772, 2.064], [3.929, 9.206, 9.411], [0.915, 2.511, 2.979], [1.897, 8.067, 2.622], [11.008, 4.82, 3.835], [7.286, 10.558, 4.671], [7.274, 7.386, 8.266], [8.868, 10.654, 6.82], [1.942, 0.208, 3.6], [5.958, 8.169, 6.019], [0.944, 9.394, 7.232], [2.527, 4.589, 10.493], [5.372, 7.234, 9.811], [2.013, 3.053, 8.477], [4.396, 2.318, 7.777], [5.774, 10.41, 10.914], [8.04, 2.086, 5.527], [2.622, 9.364, 5.002], [8.578, 5.008, 2.436], [2.273, 0.566, 6.892], [4.18, 1.691, 10.749], [11.051, 7.162, 5.032], [9.774, 6.968, 7.521], [10.663, 9.679, 1.398], [4.113, 8.78, 1.188], [2.406, 0.028, 9.471], [0.128, 1.607, 0.594], [9.754, 9.267, 8.854], [8.672, 0.018, 10.897], [5.825, 5.685, 6.74], [5.81, 3.92, 2.27], [10.104, 1.042, 8.756], [4.503, 10.072, 6.799], [3.64, 7.711, 7.278], [9.661, 0.395, 2.982], [10.802, 3.785, 6.728]]}}, "run_times": ["melt and quench on the learned potential PET-MAD-S 1.6 (with VASP's single points, to correct its pressure), 6 runs (98 to 101 atoms): 5,748 to 10,222 s each on 4 vCPUs (AMD EPYC).", "r²SCAN+rVV10 relaxation in VASP, 6 runs (98 to 101 atoms): 624 to 1,621 s each on 16 vCPUs (AMD EPYC, Intel Xeon).", "r²SCAN response to a field in VASP, 4 runs (101 atoms): 3,114 to 3,673 s each on 16 vCPUs (AMD EPYC).", "r²SCAN+rVV10 force constants in VASP, 4 runs (101 atoms): 984 to 1,281 s each on 16 vCPUs (AMD EPYC).", "r²SCAN+rVV10 elastic constants in VASP, 6 runs (98 to 101 atoms): 1,661 to 3,575 s each on 16 vCPUs (AMD EPYC).", "HSE06 levels in VASP, 4 runs (101 atoms): 334 to 694 s each on 16 vCPUs (AMD EPYC).", "r²SCAN optical spectrum in VASP, 4 runs (101 atoms): 943 to 1,307 s each on 16 vCPUs (AMD EPYC)."]}